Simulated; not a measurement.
{"formula": "KPO3", "space_group": "P2_1/c", "property": "point defect", "of": {"defect": "N on O's site", "site": ["O", "4e", 0.1614, 0.045, 0.1437]}, "method": {"name": "HSE06 supercell at one k-point, with the atoms held where r²SCAN left them after a search in PBEsol, and corrected for its size", "program": "VASP 6.6.1, with our DFT code for the band gap and the permittivities, and pydefect 0.10.1 for the correction"}, "notes": ["The remaining notes are on the crystal's structure and ground state.", "The gap in r²SCAN is typically 20 to 30% too narrow, by our tests."], "caution": "Some of these results are doubtful; see the notes after them.", "structure": {"cell": {"a": 7.371, "b": 11.976, "c": 11.913, "beta": 114.96}, "sites": [["K", "4e", 0.0746, 0.1425, 0.4198], ["K", "4e", 0.2282, 0.082, 0.8784], ["K", "4e", 0.3056, 0.744, 0.9002], ["P", "4e", 0.2495, 0.171, 0.1769], ["P", "4e", 0.2825, 0.5715, 0.6541], ["P", "4e", 0.3914, 0.5549, 0.1638], ["O", "4e", 0.1037, 0.2379, 0.2045], ["O", "4e", 0.1526, 0.6617, 0.6644], ["O", "4e", 0.1614, 0.045, 0.1437], ["O", "4e", 0.2727, 0.5484, 0.0278], ["O", "4e", 0.2846, 0.5737, 0.2439], ["O", "4e", 0.3175, 0.2096, 0.0824], ["O", "4e", 0.36, 0.5768, 0.5576], ["O", "4e", 0.439, 0.1505, 0.3094], ["O", "4e", 0.4678, 0.5553, 0.79]], "relaxed_in": "r²SCAN", "starting_structure": "a measured one from the Crystallography Open Database"}, "values": {"stable_charges": null, "transition_levels": null}, "ground_state": {"method": "r²SCAN", "program": "our DFT code", "energy_above_hull_meV_per_atom": 0, "magnetic_order": "none"}, "notes_on_the_results": {"notes": ["Charges from +1 to −1 were calculated, in a supercell of 120 atoms whose images lie 11.9 Å apart. There, at one mean-value k-point, away from Γ, VASP relaxed eleven defect structures with PBEsol, and then, with r²SCAN, the best at each charge that the defect held. A relaxation stops, often at its first step in the second functional, once it is predicted to gain under 4 meV more in the first or 8 meV in the second, and that gain is counted. One that runs out of steps may have up to 50 meV left. The size correction (after Kumagai and Oba) uses a static permittivity of 4.8 to 5.5 by axis. Of three sites it is on the one that is lowest at a charge of −1, by 1.82 and 1.89 eV in PBEsol. Its other charges were started only there, and on another site its levels may differ. Of the nine sites that O has, only three were calculated.", "VASP then ran HSE06 on three of the defect's structures and on the perfect cell, with the atoms held. Those are the states that were stable in r²SCAN or might become so, and the hybrid hasn't tested any other charge. The valence-band top is the perfect cell's highest level, moved by r²SCAN's step from its k-point to the true top, and the gap of 7.0 eV is HSE06's by our DFT code.", "Its levels in HSE06 aren't settled, since not every run finished soundly.", "Counting from the valence-band top, the study from r²SCAN's energies, in the same gap, has (+1/0) at 0.42 eV; (0/−1) at 2.84 eV.", "These further numbers aren't settled. By HSE06's own states, at 0 and −1, (0/−1) lies 2.70 eV above the valence-band top.", "Another form of this crystal is 5 meV per atom lower, so this one may be unstable to a distortion that this supercell can't hold."], "on_the_method": {"known_error": "Only two deep acceptors' levels were checked, which were 0.06 and 0.13 eV deeper than measured."}}, "run_times": {"this_property": ["Our DFT code, r²SCAN single point (60 atoms, 12 k-points): 10 s on 16 vCPUs (Intel Xeon).", "Our DFT code, HSE06 single point with band energies (60 atoms, 6 k-points, bands at 1 k-point): 5.4 min on 32 vCPUs (AMD EPYC).", "Our DFT code, r²SCAN single point with band energies (60 atoms, 24 k-points, bands at 4 k-points): 31 s on 16 vCPUs (Intel Xeon).", "Our DFT code, r²SCAN DFPT Γ-point phonons, permittivity and Born charges with their ground state (60 atoms, 12 k-points, further k-points of its own for the field's response): 4.8 min on 16 vCPUs (Intel Xeon).", "pydefect, finite-size charge corrections, 11 runs: 2 to 3 s each on 4 vCPUs, summing to 30 s.", "Its runs, timed or not, include those on the perfect crystal, and the semilocal search for the defect's structures."]}}